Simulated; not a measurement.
{"formula": "GeTe", "space_group": "R3m", "property": "relaxed structure and ground state", "method": {"name": "LDA", "program": "dft", "in_general": "The crystal is relaxed with density functional theory in a plane-wave PAW code, using LDA, the local density approximation, with spin. DFT starts from a learned potential's guess (PET-MAD or PET-OMat) where that lies near the starting structure, and from the starting structure too where the guess goes far. A few collinear magnetic orders are tried wherever a moment survives, and the relaxation keeps the starting symmetry unless such an order lowers it. All this is at 0 K, for perfectly ordered crystals, without zero-point energy, spin–orbit coupling, a Hubbard U or long-range dispersion forces.", "caveats": ["Spin–orbit coupling, which is left out, may narrow or close this gap. In our tests on 257 tellurides, pooled over methods from PBE and r²SCAN to hybrids and G₀W₀, it took 0.2 eV off the gap in the median, and up to 0.6.", "Its PAW files were made for PBE, and in tests two programs' LDA formation energies typically differed by 0.01 eV per atom, and by 0.02 in oxides."]}, "values": {"volume_Å3_per_atom": 25.57, "density_g_per_cm3": 6.5, "formation_energy_eV_per_atom": -0.089, "band_gap_eV": 0.36, "least_direct_gap_eV": 0.49, "magnetic_order": "none"}, "structure": {"cell": {"a": 4.131, "c": 10.38}, "sites": [["Ge", "3a", 0, 0, 0], ["Te", "3a", 0, 0, 0.4766]], "relaxed_in": "LDA", "starting_structure": "a calculated one from the Materials Project", "before_relaxation": {"space_group": "R3m", "cell": {"a": 4.189, "c": 11.037}, "sites": [["Ge", "3a", 0, 0, 0], ["Te", "3a", 0, 0, 0.4634]]}}, "notes_on_the_results": {"notes": ["Relaxed GeTe: space group R3m, 2 atoms in the primitive cell, 25.57 Å³ per atom, 6.50 g/cm³", "Neighbours: Ge has 6 Te (3 at 2.81 and 3 at 3.10 Å). Te has 6 Ge (3 at 2.81 and 3 at 3.10 Å).", "Formation energy: −0.089 eV per atom, from Ge (space group Fd-3m) and trigonal Te (space group P3_121).", "Magnetism: no moments survive from a start with parallel spins.", "Band gap (LDA): 0.36 eV, indirect, from a point near k = (0.18, 0, 0.7) to the zone-boundary point k = (0.5, 0, 0.5). The least direct gap is 0.49 eV, at the zone-boundary point k = (0.5, 0, 0.5). Spin–orbit coupling, which is left out, may narrow or close this gap. In our tests on 257 tellurides, pooled over methods from PBE and r²SCAN to hybrids and G₀W₀, it took 0.2 eV off the gap in the median, and up to 0.6. Here k is in the reciprocal axes of the conventional cell."]}, "run_times": {"this_calculation": ["LDA single point (2 atoms, 196 k-points, spin-polarised): 3 s on 4 vCPUs (AMD EPYC).", "LDA relaxation, 2 runs (2 atoms): 5 s (7×7×7 k-mesh, 9 steps) and 5 s (9×9×9 k-mesh, 5 steps) on 4 vCPUs (AMD EPYC).", "LDA single point with band energies, 4 runs (2 atoms, 432 k-points): from 3 s (bands at 37 k-points) to 5 s (bands at 42 k-points) on 4 vCPUs, summing to 15 s.", "Together these used 1.9 vCPU-minutes."]}}